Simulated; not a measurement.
{"material": "amorphous Si₀.₈Al₀.₂O₀.₇₆N₀.₇₆ on GaN", "family": "amorphous insulators on GaN and silicon carbide", "design": {"channel": "GaN", "host": "Si", "guest": "Al", "share": 0.2, "nitrogen": 0.5}, "what": "one periodic stack of amorphous Si₀.₈Al₀.₂O₀.₇₆N₀.₇₆ and GaN(0001), with two interfaces", "formula": "Al11Ga120H18N165O46Si44", "method": "Quenched from the melt with the learned potential PET-MAD, and partly relaxed in r²SCAN with the channel's inner planes held. The barriers use this stack's line-up, HSE06 edges for the channel, and dielectric-dependent PBE0 edges for the vibrating glass. The channel is two mirrored halves, whose backs are capped with hydrogen and face each other across a gap.", "check_against_measurements": {"summary": "Barriers for holes were compared with 18 photoemission values from three groups, mostly of simple oxides on GaN. A change of insulator within one group's values was 0.63 eV off, against 1.03 eV for predicting no change, but among the metal oxides alone it was hardly better than predicting no change. Barriers for electrons failed the same check (1.6 eV off, no better than no change), and oxynitrides, the interface's own dipole and the other properties are unchecked.", "properties": {"barrier for holes": {"bar": "missed, with an error in a change of 0.63 eV, where 0.5 was allowed and predicting no change gives 1.03", "least_change_taken_as_resolved": "0.65 eV"}}, "failed": {"barrier for electrons": "an error in a change of 1.63 eV, against a bar of 0.50 and 1.60 for predicting no change"}}, "known_limit": "Against 12 measured cases on GaN and SiC, ten of this method's conduction edges were within about 0.8 eV, as often high as low. MgO's was about 3 eV too low, and that of an oxide of Al and Ti 1.5 eV too high. So a change in the barrier for electrons between insulators was no better than predicting none.", "caveats": ["By our own rule, a cell is partly crystallised if its cations' strongest Bragg peak is over half a perfect crystal's. Glassy ones have 0.15 to 0.4 of it, and some lie between.", "The hybrid's gaps of these glasses can miss those of real films by about 2 eV either way. Silica's is 9.9 eV against a measured 8.9 (Afanas'ev and Stesmans, 2000), and MgO's barriers on GaN are 2.3 eV for holes and 0.1 for electrons, against a measured 1.2 and 2.8 (Supardan and colleagues, 2019)."], "against_photoemission": "This very pair wasn't compared. In the check's SiO₂ on GaN, the barrier for holes is within 0.1 eV of the median of 2 series of measurements (whose values span 1.2 eV). In the check's Si₃N₄ on GaN, the barrier for holes is 0.53 eV above one group's measured value. Nitrogen moves the valence edge, and this design may miss by another amount.", "quench_ps": 13.8, "partly_crystallised": false, "strongest_bragg_peak_of_the_cations": 0.208, "barriers_ev": {"electrons": 1.729, "holes": 1.229}, "r2scan_gap_at_one_k_point_ev": 1.23, "largest_force_left_ev_angstrom": 0.103, "structure_from_learned_potential": {"lattice_angstrom": [[9.567, 5.524, 0.0], [-9.567, 5.524, 0.0], [0.0, 0.0, 48.02]], "sites_fractional": [["Ga", 0.0068, 0.503, 0.5771], ["Ga", 0.1717, 0.8391, 0.5859], ["Ga", 0.998, 0.9985, 0.5856], ["Ga", 0.1792, 0.3296, 0.5861], ["Ga", 0.3295, 0.6644, 0.5835], ["Ga", 0.3352, 0.1653, 0.583], ["Ga", 0.4994, 0.508, 0.5826], ["Ga", 0.665, 0.8377, 0.5884], ["Ga", 0.5026, 0.0047, 0.5843], ["Ga", 0.6656, 0.3482, 0.5866], ["Ga", 0.8163, 0.6415, 0.5875], ["Ga", 0.8346, 0.1733, 0.583], ["N", 0.1681, 0.673, 0.5702], ["N", 0.3361, 0.9998, 0.5694], ["N", 0.164, 0.1603, 0.5704], ["N", 0.3304, 0.4996, 0.5688], ["N", 0.4999, 0.8338, 0.5722], ["N", 0.4979, 0.3378, 0.5702], ["N", 0.6726, 0.6768, 0.5716], ["N", 0.8314, 0.0034, 0.5721], ["N", 0.6688, 0.178, 0.5718], ["N", 0.8395, 0.4977, 0.5689], ["N", 0.9927, 0.824, 0.5749], ["N", 0.0091, 0.3345, 0.5727], ["Ga", 0.1689, 0.6698, 0.5294], ["Ga", 0.3338, 0.0, 0.5298], ["Ga", 0.1664, 0.1658, 0.5304], ["Ga", 0.333, 0.4995, 0.5296], ["Ga", 0.5009, 0.8334, 0.5311], ["Ga", 0.4997, 0.3338, 0.5302], ["Ga", 0.6683, 0.6691, 0.531], ["Ga", 0.8326, 0.999, 0.531], ["Ga", 0.6661, 0.1688, 0.5308], ["Ga", 0.8321, 0.5, 0.5291], ["Ga", 0.9985, 0.8311, 0.5322], ["Ga", 0.002, 0.3319, 0.53], ["N", 0.0, 0.5, 0.5169], ["N", 0.1667, 0.8333, 0.5169], ["N", 0.0, 0.0, 0.5169], ["N", 0.1667, 0.3333, 0.5169], ["N", 0.3333, 0.6667, 0.5169], ["N", 0.3333, 0.1667, 0.5169], ["N", 0.5, 0.5, 0.5169], ["N", 0.6667, 0.8333, 0.5169], ["N", 0.5, 0.0, 0.5169], ["N", 0.6667, 0.3333, 0.5169], ["N", 0.8333, 0.6667, 0.5169], ["N", 0.8333, 0.1667, 0.5169], ["Ga", 0.0, 0.5, 0.4761], ["Ga", 0.1667, 0.8333, 0.4761], ["Ga", 0.0, 0.0, 0.4761], ["Ga", 0.1667, 0.3333, 0.4761], ["Ga", 0.3333, 0.6667, 0.4761], ["Ga", 0.3333, 0.1667, 0.4761], ["Ga", 0.5, 0.5, 0.4761], ["Ga", 0.6667, 0.8333, 0.4761], ["Ga", 0.5, 0.0, 0.4761], ["Ga", 0.6667, 0.3333, 0.4761], ["Ga", 0.8333, 0.6667, 0.4761], ["Ga", 0.8333, 0.1667, 0.4761], ["N", 0.1667, 0.6667, 0.4628], ["N", 0.3333, 1.0, 0.4628], ["N", 0.1667, 0.1667, 0.4628], ["N", 0.3333, 0.5, 0.4628], ["N", 0.5, 0.8333, 0.4628], ["N", 0.5, 0.3333, 0.4628], ["N", 0.6667, 0.6667, 0.4628], ["N", 0.8333, 1.0, 0.4628], ["N", 0.6667, 0.1667, 0.4628], ["N", 0.8333, 0.5, 0.4628], ["N", 0.0, 0.8333, 0.4628], ["N", 1.0, 0.3333, 0.4628], ["Ga", 0.1667, 0.6667, 0.422], ["Ga", 0.3333, 1.0, 0.422], ["Ga", 0.1667, 0.1667, 0.422], ["Ga", 0.3333, 0.5, 0.422], ["Ga", 0.5, 0.8333, 0.422], ["Ga", 0.5, 0.3333, 0.422], ["Ga", 0.6667, 0.6667, 0.422], ["Ga", 0.8333, 1.0, 0.422], ["Ga", 0.6667, 0.1667, 0.422], ["Ga", 0.8333, 0.5, 0.422], ["Ga", 0.0, 0.8333, 0.422], ["Ga", 1.0, 0.3333, 0.422], ["N", 0.0, 0.5, 0.4087], ["N", 0.1667, 0.8333, 0.4087], ["N", 0.0, 0.0, 0.4087], ["N", 0.1667, 0.3333, 0.4087], ["N", 0.3333, 0.6667, 0.4087], ["N", 0.3333, 0.1667, 0.4087], ["N", 0.5, 0.5, 0.4087], ["N", 0.6667, 0.8333, 0.4087], ["N", 0.5, 0.0, 0.4087], ["N", 0.6667, 0.3333, 0.4087], ["N", 0.8333, 0.6667, 0.4087], ["N", 0.8333, 0.1667, 0.4087], ["Ga", 0.0, 0.5, 0.3679], ["Ga", 0.1667, 0.8333, 0.3679], ["Ga", 0.0, 0.0, 0.3679], ["Ga", 0.1667, 0.3333, 0.3679], ["Ga", 0.3333, 0.6667, 0.3679], ["Ga", 0.3333, 0.1667, 0.3679], ["Ga", 0.5, 0.5, 0.3679], ["Ga", 0.6667, 0.8333, 0.3679], ["Ga", 0.5, 0.0, 0.3679], ["Ga", 0.6667, 0.3333, 0.3679], ["Ga", 0.8333, 0.6667, 0.3679], ["Ga", 0.8333, 0.1667, 0.3679], ["N", 0.1667, 0.6667, 0.3546], ["N", 0.3333, 1.0, 0.3546], ["N", 0.1667, 0.1667, 0.3546], ["N", 0.3333, 0.5, 0.3546], ["N", 0.5, 0.8333, 0.3546], ["N", 0.5, 0.3333, 0.3546], ["N", 0.6667, 0.6667, 0.3546], ["N", 0.8333, 1.0, 0.3546], ["N", 0.6667, 0.1667, 0.3546], ["N", 0.8333, 0.5, 0.3546], ["N", 0.0, 0.8333, 0.3546], ["N", 1.0, 0.3333, 0.3546], ["H", 0.3333, 1.0, 0.3334], ["H", 0.1667, 0.1667, 0.3334], ["H", 0.3333, 0.5, 0.3334], ["H", 0.5, 0.8333, 0.3334], ["H", 0.6667, 0.6667, 0.3334], ["H", 0.6667, 0.1667, 0.3334], ["H", 0.8333, 0.5, 0.3334], ["H", 0.0, 0.8333, 0.3334], ["H", 1.0, 0.3333, 0.3334], ["Ga", 0.9981, 0.4953, 0.9996], ["Ga", 0.1657, 0.8275, 0.0022], ["Ga", 0.0019, 0.9976, 0.0014], ["Ga", 0.165, 0.3312, 0.9981], ["Ga", 0.3316, 0.6574, 0.0005], ["Ga", 0.3336, 0.1636, 0.0014], ["Ga", 0.4998, 0.4973, 0.9989], ["Ga", 0.6619, 0.8237, 0.9981], ["Ga", 0.5063, 0.9989, 0.0003], ["Ga", 0.6681, 0.334, 0.998], ["Ga", 0.8343, 0.664, 0.0023], ["Ga", 0.8325, 0.1602, 0.0015], ["N", 0.1691, 0.6645, 0.0137], ["N", 0.3349, 0.9953, 0.0127], ["N", 0.1694, 0.1678, 0.0139], ["N", 0.3316, 0.4926, 0.0135], ["N", 0.4966, 0.8274, 0.0131], ["N", 0.4985, 0.3302, 0.0132], ["N", 0.6662, 0.6644, 0.0141], ["N", 0.8301, 0.9909, 0.0133], ["N", 0.6698, 0.1692, 0.0134], ["N", 0.8342, 0.4961, 0.0139], ["N", 0.0023, 0.8314, 0.014], ["N", 0.9975, 0.3285, 0.0135], ["Ga", 0.1672, 0.666, 0.0544], ["Ga", 0.3341, 0.9996, 0.0542], ["Ga", 0.1676, 0.1682, 0.0542], ["Ga", 0.3332, 0.4982, 0.0539], ["Ga", 0.4998, 0.8323, 0.0538], ["Ga", 0.5004, 0.3338, 0.0538], ["Ga", 0.666, 0.6668, 0.0541], ["Ga", 0.8321, 0.998, 0.054], ["Ga", 0.6676, 0.1682, 0.054], ["Ga", 0.8333, 0.4985, 0.0541], ["Ga", 1.0, 0.8331, 0.0548], ["Ga", 0.0001, 0.3329, 0.0539], ["N", 0.0, 0.5, 0.0674], ["N", 0.1667, 0.8333, 0.0674], ["N", 0.0, 0.0, 0.0674], ["N", 0.1667, 0.3333, 0.0674], ["N", 0.3333, 0.6667, 0.0674], ["N", 0.3333, 0.1667, 0.0674], ["N", 0.5, 0.5, 0.0674], ["N", 0.6667, 0.8333, 0.0674], ["N", 0.5, 0.0, 0.0674], ["N", 0.6667, 0.3333, 0.0674], ["N", 0.8333, 0.6667, 0.0674], ["N", 0.8333, 0.1667, 0.0674], ["Ga", 0.0, 0.5, 0.1082], ["Ga", 0.1667, 0.8333, 0.1082], ["Ga", 0.0, 0.0, 0.1082], ["Ga", 0.1667, 0.3333, 0.1082], ["Ga", 0.3333, 0.6667, 0.1082], ["Ga", 0.3333, 0.1667, 0.1082], ["Ga", 0.5, 0.5, 0.1082], ["Ga", 0.6667, 0.8333, 0.1082], ["Ga", 0.5, 0.0, 0.1082], ["Ga", 0.6667, 0.3333, 0.1082], ["Ga", 0.8333, 0.6667, 0.1082], ["Ga", 0.8333, 0.1667, 0.1082], ["N", 0.1667, 0.6667, 0.1215], ["N", 0.3333, 1.0, 0.1215], ["N", 0.1667, 0.1667, 0.1215], ["N", 0.3333, 0.5, 0.1215], ["N", 0.5, 0.8333, 0.1215], ["N", 0.5, 0.3333, 0.1215], ["N", 0.6667, 0.6667, 0.1215], ["N", 0.8333, 1.0, 0.1215], ["N", 0.6667, 0.1667, 0.1215], ["N", 0.8333, 0.5, 0.1215], ["N", 0.0, 0.8333, 0.1215], ["N", 1.0, 0.3333, 0.1215], ["Ga", 0.1667, 0.6667, 0.1623], ["Ga", 0.3333, 1.0, 0.1623], ["Ga", 0.1667, 0.1667, 0.1623], ["Ga", 0.3333, 0.5, 0.1623], ["Ga", 0.5, 0.8333, 0.1623], ["Ga", 0.5, 0.3333, 0.1623], ["Ga", 0.6667, 0.6667, 0.1623], ["Ga", 0.8333, 1.0, 0.1623], ["Ga", 0.6667, 0.1667, 0.1623], ["Ga", 0.8333, 0.5, 0.1623], ["Ga", 0.0, 0.8333, 0.1623], ["Ga", 1.0, 0.3333, 0.1623], ["N", 0.0, 0.5, 0.1756], ["N", 0.1667, 0.8333, 0.1756], ["N", 0.0, 0.0, 0.1756], ["N", 0.1667, 0.3333, 0.1756], ["N", 0.3333, 0.6667, 0.1756], ["N", 0.3333, 0.1667, 0.1756], ["N", 0.5, 0.5, 0.1756], ["N", 0.6667, 0.8333, 0.1756], ["N", 0.5, 0.0, 0.1756], ["N", 0.6667, 0.3333, 0.1756], ["N", 0.8333, 0.6667, 0.1756], ["N", 0.8333, 0.1667, 0.1756], ["Ga", 0.0, 0.5, 0.2163], ["Ga", 0.1667, 0.8333, 0.2163], ["Ga", 0.0, 0.0, 0.2163], ["Ga", 0.1667, 0.3333, 0.2163], ["Ga", 0.3333, 0.6667, 0.2163], ["Ga", 0.3333, 0.1667, 0.2163], ["Ga", 0.5, 0.5, 0.2163], ["Ga", 0.6667, 0.8333, 0.2163], ["Ga", 0.5, 0.0, 0.2163], ["Ga", 0.6667, 0.3333, 0.2163], ["Ga", 0.8333, 0.6667, 0.2163], ["Ga", 0.8333, 0.1667, 0.2163], ["N", 0.1667, 0.6667, 0.2297], ["N", 0.3333, 1.0, 0.2297], ["N", 0.1667, 0.1667, 0.2297], ["N", 0.3333, 0.5, 0.2297], ["N", 0.5, 0.8333, 0.2297], ["N", 0.5, 0.3333, 0.2297], ["N", 0.6667, 0.6667, 0.2297], ["N", 0.8333, 1.0, 0.2297], ["N", 0.6667, 0.1667, 0.2297], ["N", 0.8333, 0.5, 0.2297], ["N", 0.0, 0.8333, 0.2297], ["N", 1.0, 0.3333, 0.2297], ["H", 0.3333, 1.0, 0.2509], ["H", 0.1667, 0.1667, 0.2509], ["H", 0.3333, 0.5, 0.2509], ["H", 0.5, 0.8333, 0.2509], ["H", 0.6667, 0.6667, 0.2509], ["H", 0.6667, 0.1667, 0.2509], ["H", 0.8333, 0.5, 0.2509], ["H", 0.0, 0.8333, 0.2509], ["H", 1.0, 0.3333, 0.2509], ["O", 0.3333, 0.6006, 0.9616], ["Si", 0.7135, 0.7266, 0.7576], ["Si", 0.3456, 0.6739, 0.8256], ["Si", 0.3027, 0.24, 0.6414], ["O", 0.4313, 0.3147, 0.9148], ["N", 0.0072, 0.4505, 0.7684], ["O", 0.7, 0.5628, 0.9164], ["Si", 0.1523, 0.8027, 0.734], ["Si", 0.6, 0.509, 0.6376], ["N", 0.3692, 0.2064, 0.714], ["O", 0.4431, 0.1331, 0.7624], ["N", 0.6446, 0.5237, 0.813], ["N", 0.2393, 0.3336, 0.624], ["N", 0.3909, 0.6796, 0.7217], ["Si", 0.2727, 0.9052, 0.8372], ["Si", 0.6839, 0.5264, 0.952], ["Al", 0.4077, 0.0681, 0.7002], ["N", 0.0451, 0.0306, 0.963], ["N", 0.0875, 0.4233, 0.9087], ["Al", 0.3988, 0.1805, 0.8869], ["Si", 0.0835, 0.6698, 0.9408], ["O", 0.2448, 0.9424, 0.8055], ["Si", 0.6609, 0.0356, 0.6378], ["N", 0.2302, 0.1953, 0.768], ["N", 0.4549, 0.5024, 0.7093], ["N", 0.4597, 0.6161, 0.9116], ["Si", 0.51, 0.5328, 0.7969], ["N", 0.0459, 0.5318, 0.9624], ["Si", 0.2931, 0.7389, 0.7051], ["Si", 0.1467, 0.44, 0.7783], ["N", 0.5438, 0.5509, 0.8665], ["Si", 0.7774, 0.0353, 0.7563], ["Si", 0.3571, 0.0047, 0.6344], ["Al", 0.5199, 0.4892, 0.9043], ["O", 0.2161, 0.6675, 0.9273], ["Si", 0.1702, 0.0003, 0.9494], ["Si", 0.4401, 0.6517, 0.6875], ["N", 0.7075, 0.4818, 0.6162], ["N", 0.4662, 0.3601, 0.6607], ["O", 0.5717, 0.1268, 0.7129], ["O", 0.0055, 0.9216, 0.7873], ["O", 0.2687, 0.4701, 0.7573], ["O", 0.1548, 0.1455, 0.8239], ["N", 0.0583, 0.2685, 0.8649], ["Si", 0.7728, 0.5309, 0.7913], ["O", 0.6567, 0.9632, 0.8212], ["N", 0.3153, 0.5842, 0.8558], ["Si", 0.8573, 0.6652, 0.8998], ["O", 0.3024, 0.2645, 0.8675], ["N", 0.1138, 0.7415, 0.7678], ["O", 0.6105, 0.7743, 0.6818], ["Si", 0.1315, 0.8937, 0.7815], ["N", 0.3458, 0.1441, 0.6213], ["Si", 0.2258, 0.2584, 0.7993], ["Si", 0.6717, 0.841, 0.8076], ["N", 0.8314, 0.2747, 0.9001], ["Al", 0.6014, 0.1978, 0.7795], ["O", 0.836, 0.1064, 0.9615], ["Si", 0.1609, 0.4961, 0.9433], ["Si", 0.8375, 0.3304, 0.756], ["O", 0.1795, 0.1349, 0.6643], ["O", 0.5635, 0.8141, 0.8685], ["Al", 0.0554, 0.0444, 0.7601], ["O", 0.0031, 0.2102, 0.6606], ["N", 0.0033, 0.5076, 0.8642], ["O", 0.0525, 0.0215, 0.8697], ["Al", 0.1422, 0.4625, 0.8682], ["O", 0.6708, 0.0127, 0.9152], ["N", 0.4982, 0.5588, 0.6203], ["O", 0.1079, 0.3094, 0.7973], ["O", 0.7697, 0.7823, 0.7273], ["O", 0.2674, 0.5957, 0.6185], ["O", 0.5649, 0.0343, 0.9637], ["Si", 0.5236, 0.1538, 0.8458], ["N", 0.7435, 0.1585, 0.768], ["O", 0.9481, 0.4114, 0.6655], ["N", 0.1239, 0.3246, 0.9587], ["O", 0.1373, 0.8339, 0.9574], ["O", 0.8119, 0.1869, 0.6234], ["N", 0.5386, 0.5394, 0.9599], ["Si", 0.9758, 0.6256, 0.8472], ["N", 0.8736, 0.9334, 0.6726], ["N", 0.9545, 0.603, 0.9151], ["N", 0.1102, 0.6581, 0.7113], ["O", 0.203, 0.589, 0.8016], ["Al", 0.4973, 0.2313, 0.9395], ["O", 0.5456, 0.3014, 0.8595], ["O", 0.7291, 0.0154, 0.7212], ["O", 0.3296, 0.1182, 0.9608], ["Si", 0.412, 0.5563, 0.7387], ["N", 0.619, 0.8203, 0.9583], ["Si", 0.0064, 0.1542, 0.9497], ["O", 0.3152, 0.8878, 0.7198], ["N", 0.6785, 0.8912, 0.629], ["Si", 0.6644, 0.9862, 0.9482], ["O", 0.5601, 0.1711, 0.814], ["Si", 0.9496, 0.4582, 0.8979], ["Si", 0.0138, 0.0684, 0.6549], ["Al", 0.4532, 0.3849, 0.8456], ["Al", 0.7635, 0.8917, 0.7028], ["O", 0.1234, 0.7752, 0.8472], ["Si", 0.7214, 0.1548, 0.7049], ["Si", 0.4651, 0.6492, 0.8766], ["O", 0.754, 0.7946, 0.8277], ["Si", 0.5566, 0.9298, 0.8485], ["Si", 0.4291, 0.3546, 0.695], ["N", 0.3746, 0.3942, 0.8116], ["N", 0.7348, 0.3875, 0.7719], ["Si", 0.0506, 0.5972, 0.7876], ["O", 0.8297, 0.6503, 0.9643], ["N", 0.5407, 0.5906, 0.7633], ["O", 0.8071, 0.6649, 0.7707], ["N", 0.714, 0.8727, 0.7735], ["Si", 0.6539, 0.1347, 0.898], ["O", 0.2273, 0.8607, 0.6223], ["O", 0.3428, 0.5286, 0.6657], ["Si", 0.138, 0.1772, 0.856], ["O", 0.37, 0.7565, 0.6762], ["Si", 0.3333, 0.5081, 0.6319], ["O", 0.1677, 0.0155, 0.9157], ["O", 0.7157, 0.6606, 0.6527], ["N", 0.7318, 0.1279, 0.6702], ["N", 0.6148, 0.0863, 0.8634], ["N", 0.8512, 0.3191, 0.7195], ["O", 0.9404, 0.0928, 0.7499], ["Si", 0.3214, 0.1452, 0.7474], ["Si", 0.9759, 0.2463, 0.8964], ["N", 0.9798, 0.1147, 0.9149], ["O", 0.9941, 0.0164, 0.6233], ["Si", 0.7284, 0.8139, 0.6535], ["N", 0.5162, 0.0226, 0.6242], ["N", 0.8478, 0.6399, 0.8649], ["N", 0.1652, 0.9641, 0.7453], ["N", 0.3887, 0.8409, 0.8329], ["Si", 0.0165, 0.9896, 0.902], ["Al", 0.7086, 0.639, 0.8448], ["Si", 0.8873, 0.2522, 0.6547], ["N", 0.3528, 0.0482, 0.8568], ["Si", 0.4931, 0.6561, 0.9461], ["O", 0.4936, 0.6825, 0.8102], ["O", 0.3548, 0.0087, 0.6679], ["N", 0.9313, 0.5864, 0.8112], ["Al", 0.976, 0.4739, 0.6993], ["N", 0.5184, 0.1465, 0.9099], ["N", 0.6443, 0.361, 0.9601], ["O", 0.9033, 0.8267, 0.908]]}, "structure_after_r2scan": {"lattice_angstrom": [[9.567, 5.524, 0.0], [-9.567, 5.524, 0.0], [0.0, 0.0, 48.02]], "sites_fractional": [["Ga", 0.0075, 0.502, 0.5776], ["Ga", 0.1723, 0.8381, 0.5858], ["Ga", 0.9989, 0.9976, 0.5855], ["Ga", 0.181, 0.3287, 0.5861], ["Ga", 0.3298, 0.6626, 0.5832], ["Ga", 0.3364, 0.1642, 0.5831], ["Ga", 0.5005, 0.507, 0.5825], ["Ga", 0.6659, 0.8365, 0.5883], ["Ga", 0.5027, 0.0026, 0.5843], ["Ga", 0.6668, 0.3471, 0.5865], ["Ga", 0.8167, 0.6405, 0.5874], ["Ga", 0.8349, 0.1721, 0.583], ["N", 0.1688, 0.6721, 0.5701], ["N", 0.3372, 0.999, 0.5694], ["N", 0.1652, 0.1594, 0.5705], ["N", 0.3313, 0.4983, 0.5687], ["N", 0.5005, 0.8323, 0.5722], ["N", 0.4989, 0.3368, 0.5701], ["N", 0.6736, 0.6759, 0.5715], ["N", 0.8324, 0.0026, 0.5721], ["N", 0.6692, 0.1761, 0.5718], ["N", 0.84, 0.4965, 0.5689], ["N", 0.9937, 0.8236, 0.5747], ["N", 0.0097, 0.3334, 0.5729], ["Ga", 0.1687, 0.6696, 0.5295], ["Ga", 0.334, 0.0001, 0.5299], ["Ga", 0.1666, 0.1657, 0.5305], ["Ga", 0.3331, 0.4993, 0.5295], ["Ga", 0.501, 0.8333, 0.5311], ["Ga", 0.4997, 0.3336, 0.5303], ["Ga", 0.6684, 0.6692, 0.5309], ["Ga", 0.8327, 0.9989, 0.5311], ["Ga", 0.6661, 0.1688, 0.5309], ["Ga", 0.8324, 0.4998, 0.5292], ["Ga", 0.9985, 0.831, 0.5322], ["Ga", 0.002, 0.3319, 0.5301], ["N", 0.0, 0.5, 0.5169], ["N", 0.1667, 0.8333, 0.5169], ["N", 0.0, 0.0, 0.5169], ["N", 0.1667, 0.3333, 0.5169], ["N", 0.3333, 0.6667, 0.5169], ["N", 0.3333, 0.1667, 0.5169], ["N", 0.5, 0.5, 0.5169], ["N", 0.6667, 0.8333, 0.5169], ["N", 0.5, 0.0, 0.5169], ["N", 0.6667, 0.3333, 0.5169], ["N", 0.8333, 0.6667, 0.5169], ["N", 0.8333, 0.1667, 0.5169], ["Ga", 0.0, 0.5, 0.4761], ["Ga", 0.1667, 0.8333, 0.4761], ["Ga", 0.0, 0.0, 0.4761], ["Ga", 0.1667, 0.3333, 0.4761], ["Ga", 0.3333, 0.6667, 0.4761], ["Ga", 0.3333, 0.1667, 0.4761], ["Ga", 0.5, 0.5, 0.4761], ["Ga", 0.6667, 0.8333, 0.4761], ["Ga", 0.5, 0.0, 0.4761], ["Ga", 0.6667, 0.3333, 0.4761], ["Ga", 0.8333, 0.6667, 0.4761], ["Ga", 0.8333, 0.1667, 0.4761], ["N", 0.1667, 0.6667, 0.4628], ["N", 0.3333, 1.0, 0.4628], ["N", 0.1667, 0.1667, 0.4628], ["N", 0.3333, 0.5, 0.4628], ["N", 0.5, 0.8333, 0.4628], ["N", 0.5, 0.3333, 0.4628], ["N", 0.6667, 0.6667, 0.4628], ["N", 0.8333, 1.0, 0.4628], ["N", 0.6667, 0.1667, 0.4628], ["N", 0.8333, 0.5, 0.4628], ["N", 0.0, 0.8333, 0.4628], ["N", 1.0, 0.3333, 0.4628], ["Ga", 0.1667, 0.6667, 0.422], ["Ga", 0.3333, 1.0, 0.422], ["Ga", 0.1667, 0.1667, 0.422], ["Ga", 0.3333, 0.5, 0.422], ["Ga", 0.5, 0.8333, 0.422], ["Ga", 0.5, 0.3333, 0.422], ["Ga", 0.6667, 0.6667, 0.422], ["Ga", 0.8333, 1.0, 0.422], ["Ga", 0.6667, 0.1667, 0.422], ["Ga", 0.8333, 0.5, 0.422], ["Ga", 0.0, 0.8333, 0.422], ["Ga", 1.0, 0.3333, 0.422], ["N", 0.0, 0.5, 0.4087], ["N", 0.1667, 0.8333, 0.4087], ["N", 0.0, 0.0, 0.4087], ["N", 0.1667, 0.3333, 0.4087], ["N", 0.3333, 0.6667, 0.4087], ["N", 0.3333, 0.1667, 0.4087], ["N", 0.5, 0.5, 0.4087], ["N", 0.6667, 0.8333, 0.4087], ["N", 0.5, 0.0, 0.4087], ["N", 0.6667, 0.3333, 0.4087], ["N", 0.8333, 0.6667, 0.4087], ["N", 0.8333, 0.1667, 0.4087], ["Ga", 0.0, 0.5, 0.3679], ["Ga", 0.1667, 0.8333, 0.3679], ["Ga", 0.0, 0.0, 0.3679], ["Ga", 0.1667, 0.3333, 0.3679], ["Ga", 0.3333, 0.6667, 0.3679], ["Ga", 0.3333, 0.1667, 0.3679], ["Ga", 0.5, 0.5, 0.3679], ["Ga", 0.6667, 0.8333, 0.3679], ["Ga", 0.5, 0.0, 0.3679], ["Ga", 0.6667, 0.3333, 0.3679], ["Ga", 0.8333, 0.6667, 0.3679], ["Ga", 0.8333, 0.1667, 0.3679], ["N", 0.1667, 0.6667, 0.3546], ["N", 0.3333, 1.0, 0.3546], ["N", 0.1667, 0.1667, 0.3546], ["N", 0.3333, 0.5, 0.3546], ["N", 0.5, 0.8333, 0.3546], ["N", 0.5, 0.3333, 0.3546], ["N", 0.6667, 0.6667, 0.3546], ["N", 0.8333, 1.0, 0.3546], ["N", 0.6667, 0.1667, 0.3546], ["N", 0.8333, 0.5, 0.3546], ["N", 0.0, 0.8333, 0.3546], ["N", 1.0, 0.3333, 0.3546], ["H", 0.3333, 1.0, 0.3334], ["H", 0.1667, 0.1667, 0.3334], ["H", 0.3333, 0.5, 0.3334], ["H", 0.5, 0.8333, 0.3334], ["H", 0.6667, 0.6667, 0.3334], ["H", 0.6667, 0.1667, 0.3334], ["H", 0.8333, 0.5, 0.3334], ["H", 0.0, 0.8333, 0.3334], ["H", 1.0, 0.3333, 0.3334], ["Ga", 0.9965, 0.4972, 0.9993], ["Ga", 0.1647, 0.8291, 0.002], ["Ga", 0.9998, 0.9991, 0.0012], ["Ga", 0.1632, 0.333, 0.9977], ["Ga", 0.3303, 0.6595, 0.0003], ["Ga", 0.3322, 0.1652, 0.0012], ["Ga", 0.4981, 0.4992, 0.9986], ["Ga", 0.6606, 0.8261, 0.9979], ["Ga", 0.5048, 0.0006, 0.0002], ["Ga", 0.6663, 0.3364, 0.9976], ["Ga", 0.8324, 0.6657, 0.002], ["Ga", 0.831, 0.1626, 0.0014], ["N", 0.1681, 0.6663, 0.0136], ["N", 0.3337, 0.9971, 0.0125], ["N", 0.1679, 0.169, 0.0136], ["N", 0.3303, 0.4944, 0.0133], ["N", 0.4957, 0.8292, 0.0131], ["N", 0.4969, 0.3319, 0.013], ["N", 0.6647, 0.6663, 0.0139], ["N", 0.8287, 0.9931, 0.0132], ["N", 0.6686, 0.1711, 0.0133], ["N", 0.8326, 0.498, 0.0138], ["N", 0.0013, 0.8331, 0.0137], ["N", 0.9965, 0.3305, 0.0134], ["Ga", 0.1672, 0.6663, 0.0543], ["Ga", 0.3339, 0.9998, 0.0541], ["Ga", 0.1674, 0.1685, 0.0541], ["Ga", 0.333, 0.4984, 0.0538], ["Ga", 0.4996, 0.8325, 0.0538], ["Ga", 0.5002, 0.334, 0.0537], ["Ga", 0.6659, 0.667, 0.054], ["Ga", 0.8319, 0.9982, 0.054], ["Ga", 0.6675, 0.1687, 0.0539], ["Ga", 0.833, 0.4987, 0.054], ["Ga", 0.9997, 0.8332, 0.0546], ["Ga", 1.0, 0.3333, 0.0539], ["N", 0.0, 0.5, 0.0674], ["N", 0.1667, 0.8333, 0.0674], ["N", 0.0, 0.0, 0.0674], ["N", 0.1667, 0.3333, 0.0674], ["N", 0.3333, 0.6667, 0.0674], ["N", 0.3333, 0.1667, 0.0674], ["N", 0.5, 0.5, 0.0674], ["N", 0.6667, 0.8333, 0.0674], ["N", 0.5, 0.0, 0.0674], ["N", 0.6667, 0.3333, 0.0674], ["N", 0.8333, 0.6667, 0.0674], ["N", 0.8333, 0.1667, 0.0674], ["Ga", 0.0, 0.5, 0.1082], ["Ga", 0.1667, 0.8333, 0.1082], ["Ga", 0.0, 0.0, 0.1082], ["Ga", 0.1667, 0.3333, 0.1082], ["Ga", 0.3333, 0.6667, 0.1082], ["Ga", 0.3333, 0.1667, 0.1082], ["Ga", 0.5, 0.5, 0.1082], ["Ga", 0.6667, 0.8333, 0.1082], ["Ga", 0.5, 0.0, 0.1082], ["Ga", 0.6667, 0.3333, 0.1082], ["Ga", 0.8333, 0.6667, 0.1082], ["Ga", 0.8333, 0.1667, 0.1082], ["N", 0.1667, 0.6667, 0.1215], ["N", 0.3333, 1.0, 0.1215], ["N", 0.1667, 0.1667, 0.1215], ["N", 0.3333, 0.5, 0.1215], ["N", 0.5, 0.8333, 0.1215], ["N", 0.5, 0.3333, 0.1215], ["N", 0.6667, 0.6667, 0.1215], ["N", 0.8333, 1.0, 0.1215], ["N", 0.6667, 0.1667, 0.1215], ["N", 0.8333, 0.5, 0.1215], ["N", 0.0, 0.8333, 0.1215], ["N", 1.0, 0.3333, 0.1215], ["Ga", 0.1667, 0.6667, 0.1623], ["Ga", 0.3333, 1.0, 0.1623], ["Ga", 0.1667, 0.1667, 0.1623], ["Ga", 0.3333, 0.5, 0.1623], ["Ga", 0.5, 0.8333, 0.1623], ["Ga", 0.5, 0.3333, 0.1623], ["Ga", 0.6667, 0.6667, 0.1623], ["Ga", 0.8333, 1.0, 0.1623], ["Ga", 0.6667, 0.1667, 0.1623], ["Ga", 0.8333, 0.5, 0.1623], ["Ga", 0.0, 0.8333, 0.1623], ["Ga", 1.0, 0.3333, 0.1623], ["N", 0.0, 0.5, 0.1756], ["N", 0.1667, 0.8333, 0.1756], ["N", 0.0, 0.0, 0.1756], ["N", 0.1667, 0.3333, 0.1756], ["N", 0.3333, 0.6667, 0.1756], ["N", 0.3333, 0.1667, 0.1756], ["N", 0.5, 0.5, 0.1756], ["N", 0.6667, 0.8333, 0.1756], ["N", 0.5, 0.0, 0.1756], ["N", 0.6667, 0.3333, 0.1756], ["N", 0.8333, 0.6667, 0.1756], ["N", 0.8333, 0.1667, 0.1756], ["Ga", 0.0, 0.5, 0.2163], ["Ga", 0.1667, 0.8333, 0.2163], ["Ga", 0.0, 0.0, 0.2163], ["Ga", 0.1667, 0.3333, 0.2163], ["Ga", 0.3333, 0.6667, 0.2163], ["Ga", 0.3333, 0.1667, 0.2163], ["Ga", 0.5, 0.5, 0.2163], ["Ga", 0.6667, 0.8333, 0.2163], ["Ga", 0.5, 0.0, 0.2163], ["Ga", 0.6667, 0.3333, 0.2163], ["Ga", 0.8333, 0.6667, 0.2163], ["Ga", 0.8333, 0.1667, 0.2163], ["N", 0.1667, 0.6667, 0.2297], ["N", 0.3333, 1.0, 0.2297], ["N", 0.1667, 0.1667, 0.2297], ["N", 0.3333, 0.5, 0.2297], ["N", 0.5, 0.8333, 0.2297], ["N", 0.5, 0.3333, 0.2297], ["N", 0.6667, 0.6667, 0.2297], ["N", 0.8333, 1.0, 0.2297], ["N", 0.6667, 0.1667, 0.2297], ["N", 0.8333, 0.5, 0.2297], ["N", 0.0, 0.8333, 0.2297], ["N", 1.0, 0.3333, 0.2297], ["H", 0.3333, 1.0, 0.2509], ["H", 0.1667, 0.1667, 0.2509], ["H", 0.3333, 0.5, 0.2509], ["H", 0.5, 0.8333, 0.2509], ["H", 0.6667, 0.6667, 0.2509], ["H", 0.6667, 0.1667, 0.2509], ["H", 0.8333, 0.5, 0.2509], ["H", 0.0, 0.8333, 0.2509], ["H", 1.0, 0.3333, 0.2509], ["O", 0.3296, 0.6039, 0.9614], ["Si", 0.7123, 0.7306, 0.758], ["Si", 0.342, 0.678, 0.8258], ["Si", 0.3032, 0.2387, 0.6417], ["O", 0.4272, 0.3187, 0.9147], ["N", 0.0064, 0.4549, 0.7681], ["O", 0.6961, 0.5663, 0.9162], ["Si", 0.152, 0.8047, 0.7341], ["Si", 0.6007, 0.5088, 0.6377], ["N", 0.3669, 0.2066, 0.7139], ["O", 0.4439, 0.1367, 0.7621], ["N", 0.6419, 0.5273, 0.8132], ["N", 0.2423, 0.3336, 0.6239], ["N", 0.3908, 0.6818, 0.7213], ["Si", 0.2687, 0.9093, 0.8372], ["Si", 0.6805, 0.5293, 0.9518], ["Al", 0.4063, 0.0691, 0.7003], ["N", 0.0394, 0.0317, 0.9624], ["N", 0.0824, 0.4258, 0.9086], ["Al", 0.3936, 0.1835, 0.8867], ["Si", 0.08, 0.6732, 0.9406], ["O", 0.2408, 0.9442, 0.8053], ["Si", 0.6607, 0.0345, 0.6381], ["N", 0.2293, 0.1982, 0.768], ["N", 0.4538, 0.5031, 0.7096], ["N", 0.4555, 0.6206, 0.9115], ["Si", 0.5076, 0.5364, 0.7971], ["N", 0.0426, 0.5354, 0.9622], ["Si", 0.2936, 0.7423, 0.7049], ["Si", 0.1453, 0.4438, 0.7781], ["N", 0.5387, 0.5544, 0.8666], ["Si", 0.7764, 0.0394, 0.7565], ["Si", 0.3573, 0.0031, 0.6347], ["Al", 0.5152, 0.4934, 0.9046], ["O", 0.2121, 0.671, 0.9269], ["Si", 0.1656, 0.0028, 0.9492], ["Si", 0.4407, 0.6548, 0.6875], ["N", 0.7067, 0.4809, 0.616], ["N", 0.4663, 0.3612, 0.6609], ["O", 0.5715, 0.1302, 0.7122], ["O", 0.0018, 0.9244, 0.787], ["O", 0.2672, 0.4729, 0.7571], ["O", 0.1499, 0.1487, 0.8239], ["N", 0.0525, 0.2707, 0.8647], ["Si", 0.77, 0.5342, 0.7915], ["O", 0.6516, 0.967, 0.8211], ["N", 0.3108, 0.5862, 0.8557], ["Si", 0.8535, 0.6689, 0.8998], ["O", 0.2964, 0.2658, 0.8675], ["N", 0.1095, 0.742, 0.7675], ["O", 0.6116, 0.7772, 0.6818], ["Si", 0.1259, 0.8933, 0.7815], ["N", 0.3464, 0.143, 0.6214], ["Si", 0.2231, 0.2615, 0.7992], ["Si", 0.6683, 0.8459, 0.8077], ["N", 0.8259, 0.2784, 0.8999], ["Al", 0.6013, 0.2027, 0.7797], ["O", 0.8321, 0.1092, 0.9614], ["Si", 0.1564, 0.4986, 0.943], ["Si", 0.8363, 0.3349, 0.7559], ["O", 0.1795, 0.1339, 0.6643], ["O", 0.559, 0.8169, 0.8683], ["Al", 0.0545, 0.0482, 0.7602], ["O", 0.0037, 0.209, 0.6593], ["N", 0.0002, 0.5117, 0.8641], ["O", 0.0457, 0.0232, 0.8695], ["Al", 0.137, 0.4645, 0.8681], ["O", 0.6668, 0.0167, 0.9152], ["N", 0.4995, 0.5584, 0.62], ["O", 0.1051, 0.3118, 0.7967], ["O", 0.7671, 0.7839, 0.7274], ["O", 0.2679, 0.5936, 0.6181], ["O", 0.5597, 0.0353, 0.9635], ["Si", 0.5209, 0.1589, 0.8459], ["N", 0.7419, 0.1629, 0.7675], ["O", 0.9483, 0.4104, 0.6651], ["N", 0.1205, 0.3278, 0.9584], ["O", 0.1338, 0.8372, 0.957], ["O", 0.8104, 0.1869, 0.6232], ["N", 0.5348, 0.5422, 0.9595], ["Si", 0.9726, 0.6298, 0.8473], ["N", 0.8745, 0.9332, 0.6728], ["N", 0.9518, 0.6078, 0.9148], ["N", 0.1108, 0.6616, 0.711], ["O", 0.2021, 0.5935, 0.8016], ["Al", 0.4923, 0.234, 0.939], ["O", 0.5412, 0.3054, 0.8597], ["O", 0.7276, 0.0178, 0.7213], ["O", 0.3247, 0.1209, 0.9606], ["Si", 0.4115, 0.5596, 0.7388], ["N", 0.6172, 0.8237, 0.9581], ["Si", 0.0018, 0.1567, 0.9496], ["O", 0.3154, 0.8907, 0.7197], ["N", 0.6814, 0.8919, 0.6288], ["Si", 0.6607, 0.9893, 0.9481], ["O", 0.5574, 0.177, 0.8141], ["Si", 0.9451, 0.4618, 0.8978], ["Si", 0.0141, 0.0665, 0.6547], ["Al", 0.4479, 0.3873, 0.8459], ["Al", 0.7646, 0.8957, 0.7031], ["O", 0.1195, 0.7796, 0.8471], ["Si", 0.7215, 0.158, 0.705], ["Si", 0.4604, 0.6526, 0.8767], ["O", 0.75, 0.7985, 0.8277], ["Si", 0.5524, 0.9337, 0.8485], ["Si", 0.4296, 0.356, 0.6953], ["N", 0.3717, 0.3976, 0.8116], ["N", 0.7338, 0.3921, 0.7718], ["Si", 0.0474, 0.5994, 0.7878], ["O", 0.8263, 0.6532, 0.964], ["N", 0.5397, 0.5946, 0.7634], ["O", 0.8047, 0.6675, 0.7708], ["N", 0.7106, 0.8764, 0.7735], ["Si", 0.6487, 0.1385, 0.8981], ["O", 0.2275, 0.8601, 0.6221], ["O", 0.3469, 0.5321, 0.6655], ["Si", 0.1319, 0.1795, 0.856], ["O", 0.3701, 0.7593, 0.6759], ["Si", 0.3353, 0.5084, 0.632], ["O", 0.163, 0.0185, 0.9155], ["O", 0.716, 0.6606, 0.6528], ["N", 0.7332, 0.1276, 0.6703], ["N", 0.6117, 0.0906, 0.8633], ["N", 0.8508, 0.3228, 0.7193], ["O", 0.9391, 0.0959, 0.7496], ["Si", 0.3203, 0.1468, 0.7476], ["Si", 0.9704, 0.2492, 0.8963], ["N", 0.9754, 0.118, 0.9148], ["O", 0.9962, 0.0117, 0.6233], ["Si", 0.7289, 0.814, 0.6538], ["N", 0.5162, 0.021, 0.6241], ["N", 0.8436, 0.643, 0.8649], ["N", 0.1641, 0.9659, 0.7452], ["N", 0.3847, 0.8448, 0.8329], ["Si", 0.0118, 0.9929, 0.9019], ["Al", 0.7046, 0.6431, 0.8449], ["Si", 0.8869, 0.2506, 0.6546], ["N", 0.3495, 0.0538, 0.8562], ["Si", 0.4892, 0.6598, 0.946], ["O", 0.4893, 0.6863, 0.8101], ["O", 0.3547, 0.0084, 0.6681], ["N", 0.9288, 0.5899, 0.8113], ["Al", 0.9762, 0.4769, 0.6988], ["N", 0.5112, 0.1472, 0.9096], ["N", 0.6409, 0.3637, 0.9596], ["O", 0.8979, 0.8299, 0.9079]]}, "definitions": "The barrier for holes is the channel's valence edge less the insulator's, and that for electrons is the insulator's conduction edge less the channel's. By our own rule, the glass's valence edge passes over one filled level for every 20 anions, which in oxides usually puts it 0.2 to 0.7 eV under the highest, and with nitrogen can put it further. Its conduction edge passes over up to as many empty levels that are spread over fewer than ten atoms.", "run_times": ["r²SCAN and HSE06 on the channel's crystal (4 atoms): 11 s on 16 vCPUs (Intel Xeon).", "melt, quench and vibrations of the glass with PET-MAD, 6 runs (126 atoms): 1,090 to 1,171 s each on 4 vCPUs (Intel Xeon).", "r²SCAN relaxation of the glass in the DFT code, 5 runs (126 atoms): 115 to 308 s each on 16 vCPUs (AMD EPYC, Intel Xeon).", "levels of the glass in the DFT code, once with HSE06 and twice with dielectric-dependent PBE0, 5 runs (126 atoms): 149 to 231 s each on 16 vCPUs (AMD EPYC).", "r²SCAN relaxation of the glass in the DFT code, with no result: 765 s on 16 vCPUs (Intel Xeon).", "melt and quench of the insulator on the channel with PET-MAD, 10 runs (314 atoms): 1,015 to 2,697 s each on 16 vCPUs (AMD EPYC, Intel Xeon).", "r²SCAN relaxation of the stack in the DFT code, 10 runs (404 atoms): 300 to 1,037 s each on 16 vCPUs (AMD EPYC, Intel Xeon)."]}